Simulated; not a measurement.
{"formula": "Sr3Rh2Cu", "space_group": "R-3c", "property": "optical response and colour of a metal", "method": {"name": "r²SCAN", "program": "dft", "known_error": "In our tests on 21 metals, its reflectance near 633 nm missed the measured one by 4 percentage points in the median, but by 19 to 28 in copper, TiN and AuAl₂, and in an earlier test by 38 in VN."}, "notes": ["The spectrum is that of independent particles, without local fields or spin–orbit coupling. The free electrons' damping isn't calculated, but taken as 0.1 eV. The transitions between bands are smeared by 0.1 eV, and their lifetimes, which would smooth peaks and dips, are left out.", "A reflectance is a flat surface's at normal incidence, and the colour is that of its mirror reflection in daylight. They and ε are means over polarisations. The film is free-standing and has that mean ε, and the sunlight is AM1.5G. The sphere is far smaller than the wavelength, and a value for a range is a mean over photon energy. The dip is the lowest clear local minimum from 390 to 750 nm, and its place is only rough.", "The lowest plasmon is taken as the first energy at which ε₁ rises through zero with an ε₂ under 2, or under 5 if that zero is sharp. The strongest peak of energy loss can lie far higher."], "values": {"unscreened_plasma_energy_of_free_electrons_eV": 3.5, "least_unscreened_plasma_energy_over_polarisations_eV": 1.71, "polarisation_of_plasmon_and_onset": "along c", "lowest_plasmon_eV": 7.76, "interband_onset_eV": null, "reflectance_percent": {"450 nm": 42, "550 nm": 46, "633 nm": 48, "650 nm": 48}, "permittivity_at_633_nm": {"ε1": 0.22, "ε2": 11}, "dip_in_reflectance": {"wavelength_nm": 410, "reflectance_percent": 40}, "interband_ε2": {"0.5 eV": 26, "0.75 eV": 16, "1 eV": 13, "1.25 eV": 12, "1.5 eV": 12, "2 eV": 11, "3 eV": 7.7, "5 eV": 4.0}, "colour_CIELAB": {"L*": 74, "a*": 0, "b*": 4, "C*": 4}, "sunlight_absorbed_by_an_opaque_piece_percent": 51, "daylight_through_a_10_nm_film_percent": 41, "width_of_hyperbolic_range_eV": 0.0, "absorption_of_a_small_sphere_in_water_um2_per_um3": {"400 to 700 nm": 21, "700 to 1350 nm": 5.8}, "mean_interband_ε2_from_800_to_2500_nm": 15}, "structure": {"cell": {"a": 8.646, "c": 14.92}, "sites": [["Sr", "18e", 0.3266, 0, 0.25], ["Rh", "12c", 0, 0, 0.1638], ["Cu", "6b", 0, 0, 0]], "relaxed_in": "r²SCAN", "starting_structure": "a calculated one from the Alexandria database"}, "ground_state": {"method": "r²SCAN", "program": "dft", "energy_above_hull_meV_per_atom": 52, "magnetic_order": "none"}, "notes_on_the_results": {"notes": ["The free electrons' plasma energy is 3.50 eV (1.7 across c and 5.6 along c). The plasmon is given for light polarised along c, where the crystal conducts best. With the transitions between bands, the lowest plasmon lies at 7.76 eV, where that polarisation's ε₁ rises through zero and ε₂, with the free electrons' part, is 0.90. By axis, the lowest plasmons are: none under 8 eV (a zero at 0.43 eV is too damped) across c and 7.76 eV along c.", "For light polarised along c, the ε₂ of the transitions between bands is already over 1 at 0.3 eV, the lowest energy that is looked at, so no onset is given. A clear window, in which it stays under 1 just above the plasmon, is looked for only where the plasmon lies under 5 eV.", "At 633 nm, by axis, ε is 5.5 + 11i across c and −10 + 12i along c. Depending on the polarisation, it reflects 38% across c and 67% along c, a contrast of 29 points.", "The absorption of a small sphere of it in water has no strong, clear peak between 0.5 and 5 eV, but rises to 109 μm² per μm³ by 5 eV. The sphere's plasmon needs ε₁ near −3.5 and a small ε₂.", "From 0.44 eV to 3.81 eV, ε₁ is negative for one polarisation and positive for another, and that is the widest of several such stretches. But to count as hyperbolic it has to be larger in size than ε₂ in both, and no such range is 0.05 eV wide. Within that stretch it comes nearest at 1.26 eV, where ε is 9.4 + 11i across c and −19 + 18i along c."]}, "run_times": {"this_property": ["r²SCAN single point with independent-particle optics (12 atoms, 175 k-points, 223 bands, k·p interpolation between the k-points): 2.0 min on 4 vCPUs (AMD EPYC)."]}}